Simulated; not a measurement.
{"title": "Diffusion of Ta through Nb₄N₃, by Nb vacancies", "series": ["Guests in Nb₄N₃, on the Nb site", "Ta in conducting nitrides, on a metal's site"], "method": "Plane-wave PAW DFT in our DFT code, in a neutral periodic cell of the ideal crystal, of fixed size, at 0 K, with no zero-point energy or spin–orbit coupling. The learned potential PET-OMat-S 1.0 proposed starting structures, and gives none of the values. r²SCAN relaxed them with quicker settings: a 2×2×2 k-mesh, a smearing of 0.2 eV, coarser grids, larger cores for a host's late metals, and plane waves that fade out around 390 eV. r²SCAN's energies are single points at those structures, on a 6×6×6 mesh (interpolated from a coarser one) with that cutoff at 510 eV and a search for lower electronic and magnetic states, and are extrapolated from a smearing of 0.1 eV to none. PBEsol, RPBE and optB86b-vdW gave single points on the coarse mesh, with spin only where r²SCAN has moments and with those structures stretched to each one's own lattice, and take r²SCAN's correction for the mesh. Tantalum has 13 valence electrons.", "search": "The potential found 23 forms and tried 74 paths between them. r²SCAN then made 17 relaxations, screened the saddles that could matter by single points, and made 11 climbing-image elastic bands, from bent starts. No saddle's vibrations were calculated. The search allows one vacancy, within 5.5 Å of the guest, and at most one host atom on a wrong site, so it leaves out clusters of vacancies. This is diffusion through the perfect lattice, while in a real film grain boundaries are often much faster.", "definitions": "The migration barrier is the highest saddle of the lowest path found on which the guest can travel without end, over the defect's lowest form. The pair has to travel as a whole, so the vacancy must also get round the guest, or leave it and come back. A binding energy is positive where the two attract. The activation energies are the highest saddle over the lone guest on its site, with and without the cost of making the vacancy, and hold at low temperature while few guests are paired. But where a vacancy costs less than the binding energy, most guests on these sites are paired in equilibrium, so the one with equilibrium vacancies counts from the pair, and equals the migration barrier. Clusters aren't allowed for. A guest that prefers another sort of site has to pay that difference too. A removed host atom goes to a reservoir at either of two limits. Each is where the host meets that pure element (body-centred cubic Nb; N₂ gas) or, if that comes first, where the other element's vacancies cost nothing. Each method has its own limits, which are named as in r²SCAN. These are outer bounds, which ignore antisites, the host's other compounds and any that the guest would form. A relaxation volume is by how much the defect would swell the crystal at a fixed shape (which the bulk modulus also assumes), and directions are on the conventional cell's three axes.", "known_errors": "Against measurements, the main method's activation energies with equilibrium vacancies, taken at a pure element's chemical potential or midway between the two and not at these records' narrower limits, were 51% off on average (2.25 eV, and at worst 101% too high, for Mo in MoSi₂) for 10 cases in TiC, ZrC, NbC, NiAl, MoSi₂, TiSi₂, CoSi₂ and TiN, and 9 were too high. That misses our mark for the values. The other functionals erred alike. The cell's size and the search's limits explain a part. The rest, which wasn't tested, is probably that real samples are off stoichiometry, and diffuse by clusters of defects or along boundaries. So diffusion in a real film may be many decades faster. The barrier wasn't checked apart from the other terms. In tests, a final mesh 1.6 times as dense moved 9 barriers by 0.01 eV on average (0.4% of their size, and 0.03 eV at most), and 21 vacancies' formation energies by 0.03 eV on average (1.4% of their size, and 0.13 eV at most). Cells of twice the size moved 14 barriers by 0.09 eV on average (3.0% of their size, and 0.39 eV at most), and 12 vacancies' formation energies by 0.07 eV on average (2.3% of their size, and 0.29 eV at most). VASP in our DFT code's place moved 7 barriers by 0.01 eV on average (0.3% of their size, and 0.02 eV at most), and 4 vacancies' formation energies by 0.01 eV on average (0.3% of their size, and 0.02 eV at most). The search can miss a lower path or form. Of 53 routes that a test searched again, twice as hard and with other potentials, 4 ended with a saddle or a resting form over 0.1 eV lower, and 2 with one that much higher, by up to 23% of the barrier. Binding energies are less sure in proportion. The denser mesh moved 7 of them by 0.03 eV on average (9% of their size, and 0.06 eV at most), and the larger cells moved 10 by 0.04 eV (10%, and 0.14 eV at most).", "host": {"name": "Nb₄N₃", "structure": "Nb₄N₃ type, which is rock salt with ordered vacancies on a quarter of the nitrogen sites", "space_group": "I4/mmm (139)", "r²SCAN lattice constants, Å": [4.396, 4.396, 8.615], "r²SCAN bulk modulus, GPa": 299, "supercell": "112 sites, at least 12.31 Å from their images", "formation energy, eV per atom": {"r²SCAN": -1.13, "PBEsol": -1.17, "RPBE": -0.84, "optB86b-vdW": -1.16}, "r²SCAN mean Bader charges, e": {"Nb": 1.36, "N": -1.82}, "r²SCAN chemical potentials, in eV from the pure elements'": {"Nb-rich (where N vacancies cost nothing)": {"Nb": -0.1, "N": -2.51}, "N-rich (where Nb vacancies cost nothing)": {"Nb": -1.73, "N": -0.34}}}, "values": {"migration barrier, eV": {"r²SCAN": 3.6, "PBEsol": 3.45, "RPBE": 3.31, "optB86b-vdW": 3.38}, "vacancy's formation energy, eV": {"against pure Nb": {"r²SCAN": 1.73, "PBEsol": 2.21, "RPBE": 1.45, "optB86b-vdW": 2.07}, "Nb-rich (where N vacancies cost nothing)": {"r²SCAN": 1.63, "PBEsol": 2.2, "RPBE": 1.37, "optB86b-vdW": 2.05}, "N-rich (where Nb vacancies cost nothing)": {"r²SCAN": 0.0, "PBEsol": 0.16, "RPBE": 0.0, "optB86b-vdW": 0.04}}, "activation energy with equilibrium vacancies, eV": {"Nb-rich (where N vacancies cost nothing)": {"r²SCAN": 5.15, "PBEsol": 5.57, "RPBE": 4.61, "optB86b-vdW": 5.35}, "N-rich (where Nb vacancies cost nothing)": {"r²SCAN": 3.6, "PBEsol": 3.54, "RPBE": 3.31, "optB86b-vdW": 3.38}}, "binding energy of the lowest pair, eV": {"r²SCAN": 0.07, "PBEsol": 0.08, "RPBE": 0.08, "optB86b-vdW": 0.08}, "activation energy at a fixed concentration of vacancies, eV": {"r²SCAN": 3.52, "PBEsol": 3.37, "RPBE": 3.24, "optB86b-vdW": 3.3}, "the path's highest hop that moves the guest": {"in which": "the guest moves 3.01 Å", "its top over the lowest pair, eV": {"r²SCAN": 3.6, "PBEsol": 3.45, "RPBE": 3.31, "optB86b-vdW": 3.38}}, "directions": "That barrier is for travel within the (0 0 1) plane or any equivalent. A vacancy that goes further than 5.5 Å from the guest wasn't tried, and might open more directions at that barrier.", "migration barrier in all three dimensions (an upper bound), eV": {"r²SCAN": 4.56, "PBEsol": 4.57, "RPBE": 4.2, "optB86b-vdW": 4.46}, "agreement": "r²SCAN, PBEsol, RPBE and optB86b-vdW put the migration barrier from 3.31 to 3.60 eV, a spread of 8% of r²SCAN's value."}, "rates": {"about": "Each is log₁₀ of a rate in s⁻¹, as ν exp(−E/kT) with that functional's energy. ν is 3.2 THz, the frequency in a sine-shaped well of the limiting hop's r²SCAN height, length and mass. That leaves out the entropy and the number of equivalent hops, which can add two or more decades, and an error of 0.1 eV is 0.75 decades at 400 °C.", "one pair's passages over the highest saddle": {"100 °C": {"r²SCAN": -36.1, "PBEsol": -34.1, "RPBE": -32.3, "optB86b-vdW": -33.1}, "400 °C": {"r²SCAN": -14.4, "PBEsol": -13.3, "RPBE": -12.3, "optB86b-vdW": -12.8}, "800 °C": {"r²SCAN": -4.4, "PBEsol": -3.7, "RPBE": -3.1, "optB86b-vdW": -3.4}}}, "the lowest form, in r²SCAN": {"form": "The guest is on a site of Nb, 0.07 Å from its centre. Empty site: Nb (3.1 Å from the guest).", "guest's nearest atoms' distances, Å": {"N": [2.1, 2.13, 2.15, 2.23]}, "guest's Bader charge, e": 1.37, "guest's Bader volume, Å³": 14.0, "guest's moment, μB": 0.0, "relaxation volume, Å³": -3.9, "atoms around the guest (x y z from it, Å)": "N -0.09 0.00 -2.09; N 2.13 0.00 0.13; N -0.05 0.00 2.15; N -2.23 0.00 0.05; Nb 0.00 2.15 -2.04; Nb 0.01 -2.15 -2.05; Nb 2.14 2.16 0.00; Nb 2.14 -2.16 0.00; Nb -0.05 2.20 2.13; Nb -0.05 -2.20 2.13; Nb -2.25 2.19 0.04; Nb -2.25 -2.19 0.04; Nb 2.15 0.00 2.33; Nb -2.31 0.00 -2.18; Nb -2.25 0.00 2.29"}, "the highest saddle, in r²SCAN": {"on a hop in which": "the guest moves 3.01 Å", "guest's nearest atoms' distances, Å": {"N": [2.03, 2.22, 2.41], "Nb": [2.57]}, "guest's Bader charge, e": 1.43, "guest's Bader volume, Å³": 14.8, "guest's moment, μB": 0.0, "relaxation volume, Å³": -2.7, "atoms around the guest (x y z from it, Å)": "N 0.20 -1.51 1.34; N -1.73 0.77 1.17; N -1.87 -1.29 -0.82; Nb -2.18 0.90 -1.03; N 2.22 0.80 1.23; Nb 2.48 0.82 -0.94; Nb -2.02 -1.39 1.41; N 2.41 -1.37 -0.87; Nb 2.40 -1.34 1.35; Nb 0.20 0.74 -2.97; Nb 0.20 3.01 -0.86; N 0.21 -1.38 -2.94; N 0.21 3.07 1.27"}, "path": {"about": "Energies here are r²SCAN's with the quicker settings, over form A, which is the lowest with the final ones. These hops can be repeated without end, and each round advances the guest by 4.4 Å along [0 1 0] on average.", "forms": {"A": {"energy, eV": 0.0, "form": "The guest is on a site of Nb, 0.07 Å from its centre. Empty site: Nb (3.1 Å from the guest)."}, "B": {"energy, eV": 0.07, "form": "The guest is on a site of Nb, 0.05 Å from its centre. Empty site: Nb (3.0 Å from the guest)."}, "C": {"energy, eV": 0.69, "form": "The guest is on a site of Nb, 0.13 Å from its centre. Empty site: Nb (3.0 Å from the guest)."}, "D": {"energy, eV": 0.1, "form": "The guest is on a site of Nb, 0.06 Å from its centre. Empty site: Nb (4.1 Å from the guest)."}, "E": {"energy, eV": 0.66, "form": "The guest is on a site of Nb, 0.08 Å from its centre. Empty site: Nb (3.1 Å from the guest)."}, "F": {"energy, eV": 0.07, "form": "The guest is on a site of Nb, 0.02 Å from its centre. Empty site: Nb (5.3 Å from the guest)."}, "G": {"energy, eV": 0.63, "form": "The guest is on a site of Nb, 0.05 Å from its centre. Empty site: Nb (4.4 Å from the guest)."}}, "hops": [{"from": "B", "to": "C", "in which": "the guest moves 3.01 Å", "top, eV": 3.62}, {"from": "C", "to": "D", "in which": "an atom of Nb moves 3.0 Å", "top, eV": 3.32}, {"from": "D", "to": "C", "in which": "an atom of Nb moves 3.0 Å", "top, eV": 3.32}, {"from": "C", "to": "B", "in which": "the guest moves 3.01 Å", "top, eV": 3.62}, {"from": "B", "to": "E", "in which": "an atom of Nb moves 2.99 Å", "top, eV": 3.29}, {"from": "E", "to": "F", "in which": "an atom of Nb moves 3.01 Å", "top, eV": 3.31}, {"from": "F", "to": "G", "in which": "an atom of Nb moves 3.0 Å", "top, eV": 3.31}, {"from": "G", "to": "F", "in which": "an atom of Nb moves 3.0 Å", "top, eV": 3.31}, {"from": "F", "to": "E", "in which": "an atom of Nb moves 3.01 Å", "top, eV": 3.31}, {"from": "E", "to": "B", "in which": "an atom of Nb moves 2.99 Å", "top, eV": 3.29}]}, "run_times": ["r²SCAN relaxation of the perfect supercell, in our DFT code (112 atoms): 61 s on 16 vCPUs (AMD EPYC).", "r²SCAN single points at the full cutoff, on the fine mesh with a search for lower electronic states, and on the coarse mesh, in our DFT code, 2 runs (111 to 112 atoms): 877 to 1,091 s each on 16 vCPUs (AMD EPYC).", "single points in PBEsol, RPBE, optB86b-vdW, in our DFT code, 2 runs (111 to 112 atoms): 123 to 143 s each on 8 vCPUs (AMD EPYC).", "relaxations of a reference crystal or molecule in each functional, in our DFT code, 8 runs (1 to 7 atoms): 5 to 106 s each on 8 vCPUs (AMD EPYC).", "a search for forms and paths with the learned potential PET-OMat-S 1.0, which only proposes structures (111 atoms): 698 s on 8 vCPUs (AMD EPYC).", "a stretch of the search for the lowest path, which is many r²SCAN relaxations and elastic bands, in our DFT code (111 atoms): 217 s on one H100.", "r²SCAN single points at the full cutoff, on the fine mesh with a search for lower electronic states, and on the coarse mesh, in our DFT code, 6 runs (111 to 112 atoms): 40 to 61 s each on one H100.", "single points in PBEsol, RPBE, optB86b-vdW, in our DFT code, 2 runs (111 to 112 atoms): 13 to 58 s each on one H100.", "a search for single sites' forms with the learned potential PET-OMat-S 1.0, which only proposes structures, 2 runs (111 to 112 atoms): 147 to 933 s each on 4 vCPUs (AMD EPYC).", "r²SCAN relaxations of one site, in our DFT code, 2 runs (111 to 112 atoms): 420 to 590 s each on 8 vCPUs (AMD EPYC, AMD EPYC 9755)."]}